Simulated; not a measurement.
{"formula": "MnGaSn", "space_group": "I4/mmm", "property": "surface energy and work function", "of": {"face": "(1 1 0)", "terminations": ["Mn, with GaSn at 1.50 Å beneath it as cut", "GaSn, with Mn at 1.50 Å beneath it as cut"]}, "method": {"name": "r²SCAN on a slab", "program": "dft", "known_error": "In our r²SCAN tests on four faces of Fe and Ni, work functions were 0.25 to 1.0 eV too low, and Fe's mean surface energy matched measurement; other magnets' are untested."}, "notes": ["The slab was started in the crystal's magnetic order, and no other was tried at the face.", "The surface stress is rough: in our test on one face of a metal, it went from 0.8 to 1.9 N/m with the mesh and the thickness.", "The moments are sizes, for each element's outermost atoms, however deep those lie. Each is within a sphere whose radius is about 0.4 of its atom's shortest bond, so a change in that bond at the face changes the value by that alone.", "The cut breaks 10.6 Ga–Sn (3.02 Å), 10.6 Mn–Ga (2.69 Å), 10.6 Mn–Sn (2.84 Å) and 5.3 Mn–Mn (3.01 Å) bonds per nm², for the two new faces together.", "The slab's two sides differ, so its energy and stress are their means, and any pair of numbers is in the order of the terminations.", "The slab is bare and stoichiometric. A learned potential (PET-OMat) chose its cut and starting positions, from which r²SCAN relaxed it, with its middle held. A reconstruction may have been missed, and no other thickness was tried.", "The values leave out spin–orbit coupling.", "The remaining notes are on the crystal's structure and ground state.", "r²SCAN puts grey tin, the reference for Sn, about 0.1 eV per atom too far below white tin, the metal (against the real difference in Mehl et al., arXiv:2010.07168). So a metal's formation energy can be about 0.1 eV too high for each Sn atom, as our fit to measured intermetallics also finds, with a wide scatter. That changes its energy above the hull only where elemental Sn is a competing phase.", "r²SCAN can give a metal moments that are too large, or that the real one lacks, and can choose the wrong order.", "r²SCAN's large moments on Mn made several metals' volumes over 5% too large in our tests."], "caution": "The crystal's structure or ground state is in some doubt; see the notes after the results.", "structure": {"cell": {"a": 4.257, "c": 12.514}, "sites": [["Mn", "4c", 0, 0.5, 0], ["Ga", "4e", 0, 0, 0.1315], ["Sn", "4e", 0, 0, 0.3495]], "relaxed_in": "r²SCAN", "starting_structure": "a calculated one from the Alexandria database", "slab": {"atoms": 48, "thickness_A": 12.0, "surface_cell": {"a": 6.02, "b": 12.51, "gamma": 90.0}}}, "values": {"mean_surface_energy_J_per_m2": 1.03, "work_function_eV": [3.77, 4.14], "mean_tensile_surface_stress_averaged_over_directions_N_per_m": 0.3, "outer_atoms_move_out_from_slab_middle_A": [{"Mn": -0.13}, {"Ga": -0.12, "Sn": -0.04}], "moment_within_spheres_of_topmost_atoms_μB": [{"Mn": 4.04}, {"Mn": 3.54}], "their_moment_within_spheres_in_the_crystal_μB": [{"Mn": 3.63}, {"Mn": 3.63}]}, "ground_state": {"method": "r²SCAN", "program": "dft", "energy_above_hull_meV_per_atom": 77, "magnetic_order": "antiferromagnetic", "kind_of_order_is_decided_in_this_method": false}, "notes_on_the_results": {"notes": ["Another cut of this face gives 0.99 J/m².", "The remaining notes are on the crystal's structure and ground state.", "The magnetic order is undecided, since the lowest states are too close to rank with confidence."]}, "run_times": {"this_property": ["The learned potential PET-OMat, first guess at the structure, which DFT may not use (12 atoms): 9 s on 4 vCPUs (Intel Xeon).", "The learned potential PET-OMat, screening and relaxations of candidate slabs, 3 runs (at most 96 atoms): from 51 s (1 face) to 3.2 min (12 faces) on 16 vCPUs, summing to 5.3 min.", "r²SCAN relaxation in a fixed cell (12 atoms, 81 k-points, spin-polarised, cell with vacuum, 4 steps): 31 s on 4 vCPUs (Intel Xeon 6975P-C).", "r²SCAN single point, 2 runs (12 atoms, spin-polarised): 43 s (1,014 k-points) and 57 s (169 k-points, cell with vacuum) on 4 vCPUs (Intel Xeon).", "r²SCAN relaxation in a fixed cell, 4 runs (spin-polarised, cell with vacuum): from 2.2 min (48 atoms, 18 k-points, 5 steps) to 8.7 min (36 atoms, 27 k-points, 8 steps) on 16 vCPUs (Intel Xeon), summing to 19 min.", "r²SCAN single point, 7 runs (spin-polarised): from 28 s (12 atoms, 1,105 k-points) to 12 min (72 atoms, 35 k-points, cell with vacuum) on 16 vCPUs (Intel Xeon), summing to 30 min.", "Together these used 15 vCPU-hours.", "These runs were for 5 cuts of its faces together."]}}